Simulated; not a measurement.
{"formula": "Ag3Sb4F24", "space_group": "I-43d", "property": "a calculation that gave no result", "of": {"calculation": "magnetocrystalline anisotropy", "settings": {"functional": "r2SCAN", "self-consistent": false}}, "method": {"name": "magnetocrystalline anisotropy, for the crystal as relaxed in r²SCAN", "program": "dft"}, "notes": ["The remaining notes are on the crystal's structure and ground state.", "Without a U, r²SCAN can turn an insulating oxide or halide with moments into a metal.", "r²SCAN can give a metal moments that are too large, or that the real one lacks, and can choose the wrong order."], "caution": "The crystal's structure or ground state is in some doubt; see the notes after the results.", "structure": {"cell": {"a": 12.349}, "sites": [["Ag", "12a", 0.375, 0, 0.25], ["Sb", "16c", 0.0621, 0.0621, 0.0621], ["F", "48e", 0.0144, 0.4341, 0.3965], ["F", "48e", 0.0125, 0.1348, 0.1865]], "relaxed_in": "r²SCAN", "starting_structure": "a calculated one from the Materials Project"}, "ground_state": {"method": "r²SCAN", "program": "dft", "energy_above_hull_meV_per_atom": 0, "magnetic_order": "ferromagnetic"}, "notes_on_the_results": {"notes": ["No orbital moments are given, since the spins' response to spin–orbit coupling could not be solved. By its cubic symmetry the crystal has no anisotropy of second order.", "The remaining notes are on the crystal's structure and ground state.", "The Ag ions lie on a symmetry axis and, by a rough count from the net moment, may have their d level partly filled. Uniform strains that split it led to no clearly lower state, but no run started from a Jahn–Teller distortion that alternates from ion to ion. So r²SCAN could have missed a gap that needs such a distortion, or an order of the orbitals or charges.", "The ground state's Fermi level lies about 0.3 eV above a gap of about 0.4 eV, with 4 electrons between them for every 62 atoms, and less than 0.1 eV below a gap of about 2.7 eV, with 2 holes between them for every 62 atoms. A functional without exact exchange, or a high symmetry, can spread out a carrier that the real crystal traps."]}, "run_times": {"this_calculation": ["r²SCAN single point with force-theorem magnetic anisotropy, stopped by an error (62 atoms, 4×4×4 k-mesh, spin-polarised): 9.9 min on 16 vCPUs (AMD EPYC)."]}}